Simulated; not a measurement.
{"formula": "B6P", "space_group": "R-3m", "property": "relaxed structure and ground state", "method": {"name": "r²SCAN+rVV10", "program": "dft", "in_general": "The crystal is relaxed with density functional theory in a plane-wave PAW code, using r²SCAN+rVV10, with spin. That is r²SCAN, a meta-GGA functional, with the nonlocal rVV10 term for dispersion forces. DFT starts from a learned potential's guess (PET-MAD or PET-OMat) where that lies near the starting structure, and from the starting structure too where the guess goes far. A few collinear magnetic orders are tried wherever a moment survives, and the relaxation keeps the starting symmetry unless such an order lowers it. All this is at 0 K, for perfectly ordered crystals, without zero-point energy, spin–orbit coupling or a Hubbard U."}, "structure": {"cell": {"a": 5.976, "c": 11.814}, "sites": [["B", "18h", 0.1046, 0.8954, 0.3825], ["B", "18h", 0.1555, 0.8445, 0.5284], ["P", "6c", 0, 0, 0.0949]], "relaxed_in": "r²SCAN+rVV10", "starting_structure": "a calculated one from the Materials Project", "before_relaxation": {"space_group": "R-3m", "cell": {"a": 5.979, "c": 11.828}, "sites": [["B", "18h", 0.1046, 0.8954, 0.3826], ["B", "18h", 0.1556, 0.8444, 0.5285], ["P", "6c", 0, 0, 0.0947]]}}, "values": {"volume_Å3_per_atom": 8.7, "density_g_per_cm3": 2.61, "formation_energy_eV_per_atom": -0.326, "cohesive_energy_eV_per_atom": 6.23, "band_gap_eV": 2.65, "least_direct_gap_eV": 2.71, "magnetic_order": "none"}, "notes_on_the_results": {"notes": ["Relaxed B₆P: space group R-3m, 14 atoms in the primitive cell, 8.70 Å³ per atom, 2.61 g/cm³", "Neighbours: B1 has 6 B at 1.73 to 1.87 Å. B2 has 5 B (2 at 1.74, 2 at 1.77 and 1 at 1.80 Å) and 1 P at 1.91 Å. P has 3 B at 1.91 Å and 1 P at 2.24 Å.", "Formation energy: −0.326 eV per atom, from α-rhombohedral B (space group R-3m) and black P (space group Cmce; measured enthalpies usually start from red P or else from white P, which lies higher).", "Magnetism: no moments survive from a start with parallel spins.", "Band gap (r²SCAN+rVV10): 2.65 eV, indirect, from the zone-boundary point k = (0, 0, 1.5) to the zone-boundary point k = (0.5, 0, 0.5). The least direct gap is 2.71 eV, at the zone-boundary point k = (0.5, 0, 0.5). Here k is in the reciprocal axes of the conventional cell."]}, "run_times": {"this_calculation": ["r²SCAN+rVV10 single point, 2 runs (14 atoms): 4 s (80 k-points, spin-polarised) and 4 s (7×7×7 k-mesh) on 4 vCPUs (AMD EPYC).", "r²SCAN+rVV10 relaxation (14 atoms, 80 k-points, 7 steps): 6 s on 4 vCPUs (AMD EPYC).", "r²SCAN+rVV10 single point with band energies, 3 runs (14 atoms, 80 k-points): from 3 s (bands at 33 k-points) to 5 s (bands at 74 k-points) on 4 vCPUs (AMD EPYC), summing to 11 s.", "Together these used 1.7 vCPU-minutes."]}}